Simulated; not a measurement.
{"material": "amorphous SiO₂/largely crystalline HfO₂ with an oxide layer of 75% Th and 25% B", "family": "dipole layers between amorphous silica and largely crystalline hafnia", "design": {"dopant": "B", "codopant": "Th", "share": 75}, "added_cations_1e14_per_cm2": {"B": 1.81, "Th": 5.44}, "method": "Learned potentials made this structure. NEP89 quenched the two films, and PET-MAD relaxed them, and then, with every mass set to 25 u, melted the middle of the stack at 5000 K, held it at 3200 K for 4.5 ps, cooled it to 1400 K in 9 ps and then to 100 K, and relaxed it. r²SCAN at 500 eV (PAW, Γ point, dipole correction) then relaxed it for up to 12 steps, towards 0.12 eV/Å. Atoms tagged 0 stayed where the potentials put them, and those tagged 2 moved as one body. The undoped stacks' and crystalline oxides' values were calculated beforehand in the DFT code, with the same PAW files. A threshold shift is the vacuum step of a blank, which is the same stack with a layer of HfO₂, less this stack's.", "check_against_measurements": "This method missed its check: for six elements, differences between mean shifts were 0.32 V off, where 0.25 was allowed and predicting no change gives 0.44. That supports a large change's direction, and not its size. The other quantities are unchecked. No measured shift was compared for B. No measured shift was compared for Th.", "limits": "There is no silicon channel, gate metal or fixed charge, and the layer was put at the interface by hand. The potentials have no explicit long-range electrostatics. PET-MAD's energies favour large dipoles more than r²SCAN's do, so it probably exaggerates differences between layers. The slab's free faces can set its gap. The melt's height is fixed by an assumed volume for each oxide, which the added thickness mostly repeats.", "note": "This is one small glass. Its step scatters from glass to glass by 0.6 to 1.2 V, depending on the layer, so only the mean of many is a prediction. A state's shares are as the DFT code divides it among the atoms, and another division would give other shares.", "zero_of_the_shifts": "The blank only adds HfO₂ to HfO₂, which should shift nothing, yet its vacuum step lies 0.26 ± 0.05 V from that of the stack with no layer, for an unknown cause. So the zero of these shifts is unsure by about that much, and those from the blank were mostly more negative than the measured ones.", "threshold_shift_of_all_cells_V": {"mean": -0.376, "standard_error": 0.064, "cells": 128, "mean_from_the_stack_with_no_layer": -0.111}, "r2SCAN": {"vacuum_step_hafnia_less_silica_eV": -1.095, "slab_gap_eV": 4.314, "highest_filled_state_shares": {"O": 0.92, "Si": 0.0, "Hf": 0.01, "Th": 0.06, "B": 0.0}, "lowest_empty_state_shares": {"O": 0.39, "Si": 0.0, "Hf": 0.6, "Th": 0.01, "B": 0.0}, "threshold_shift_V": -0.498, "largest_force_left_eV_per_angstrom": 0.053, "dopants": {"B": {"effective_coordination_number": 2.96, "oxygen_bond_angstrom": 1.379, "share_of_its_oxygens_on_Si": 0.33, "share_of_its_oxygens_on_Hf": 0.33}, "Th": {"effective_coordination_number": 5.41, "oxygen_bond_angstrom": 2.322, "share_of_its_oxygens_on_Si": 0.34, "share_of_its_oxygens_on_Hf": 0.62}}, "Si_O_Si_bridges": 42, "oxygens_on_one_Si": 13, "O_O_bonds": 0}, "structure_from_the_learned_potentials": {"cell_angstrom": [10.5, 10.5, 30.0], "elements": "O O O Si O O Si O O Si Si Si O O Si Si O Si O Si O Si Si Si O O Si O Si O O O Si Si O O Si O O Si O O Si O O O O O O O O O O Si O Si Si O O Si O O O O O O O O Si O O O O O O O Hf Hf Hf Hf Hf Hf O Hf O Hf O O O O Hf O Hf O O O Hf O O Hf O O O O O O Hf Hf O O O O Hf Hf O O O O O O O O O O Hf O O O O O Hf Hf Hf Hf O Hf O Hf O O O O O Hf O O O Th Th O O Th O O O O Th B Th O O Th B O O O O", "tags": "10010000100000111011110111110010001010000100001011110011000110000111010121122221211111121222112222112211111121212121211121222121221122221212122111111111111111111111111", "positions_angstrom": [[1.965, 3.68, 15.0], [1.394, 6.51, 7.707], [8.62, 4.161, 5.449], [0.881, 6.6, 11.342], [8.257, 10.079, 8.989], [5.277, 7.773, 5.921], [3.845, 8.242, 6.489], [9.301, 0.424, 6.888], [6.35, 9.677, 20.948], [4.896, 7.31, 9.2], [1.675, 0.043, 9.075], [8.517, 4.153, 8.577], [9.757, 8.275, 7.621], [2.667, 0.768, 8.038], [8.395, 10.132, 10.634], [7.096, 2.412, 11.274], [5.82, 2.662, 12.291], [6.628, 7.547, 6.775], [4.308, 5.896, 9.853], [0.773, 0.412, 11.783], [4.136, 2.157, 10.294], [7.669, 7.766, 12.638], [4.367, 3.67, 6.492], [6.855, 6.614, 16.414], [8.773, 7.895, 13.82], [10.202, 5.354, 11.797], [8.634, 5.048, 11.468], [0.628, 7.601, 12.624], [2.022, 5.938, 6.324], [6.277, 7.185, 8.342], [9.889, 0.005, 11.082], [3.202, 4.806, 6.358], [3.911, 0.792, 7.027], [8.727, 9.536, 7.538], [6.552, 2.699, 9.765], [3.847, 7.892, 8.093], [9.313, 7.628, 15.303], [3.892, 2.138, 6.069], [4.679, 3.568, 8.081], [0.535, 7.675, 8.427], [0.061, 2.708, 6.618], [8.169, 3.502, 11.837], [7.195, 4.681, 6.12], [7.486, 8.92, 6.707], [1.434, 8.998, 8.671], [0.747, 5.16, 5.607], [8.029, 8.726, 11.358], [3.81, 9.864, 6.246], [0.201, 7.068, 9.921], [7.49, 0.843, 11.275], [5.045, 9.169, 18.81], [0.894, 1.953, 12.216], [7.202, 4.192, 7.658], [10.064, 4.243, 6.269], [10.099, 3.757, 14.026], [3.415, 6.045, 11.208], [5.148, 2.332, 9.01], [7.341, 6.294, 6.058], [0.371, 0.977, 8.874], [4.274, 2.082, 11.93], [1.967, 0.069, 10.683], [2.702, 7.331, 5.735], [9.688, 4.899, 7.72], [8.979, 2.593, 8.694], [5.714, 4.137, 5.642], [1.999, 5.192, 11.5], [4.332, 6.077, 12.528], [8.352, 5.051, 9.883], [9.943, 1.676, 7.742], [4.207, 0.572, 12.444], [5.21, 1.019, 8.023], [5.072, 8.347, 10.409], [9.953, 0.862, 24.551], [9.953, 1.973, 20.153], [2.956, 4.448, 20.866], [1.204, 3.255, 22.535], [2.956, 4.672, 23.016], [1.204, 2.01, 24.123], [8.209, 7.254, 24.126], [8.225, 8.679, 20.374], [6.456, 4.673, 23.015], [8.166, 2.641, 20.576], [1.466, 7.325, 19.809], [3.11, 3.386, 16.678], [7.99, 7.825, 16.32], [3.783, 6.643, 17.378], [6.564, 4.498, 20.846], [8.215, 8.504, 22.543], [3.268, 9.662, 20.8], [1.205, 5.783, 22.736], [9.956, 9.918, 23.029], [1.207, 8.504, 22.542], [4.943, 0.474, 19.889], [2.51, 8.056, 16.978], [9.96, 8.551, 24.505], [2.955, 8.553, 24.499], [8.205, 2.007, 24.121], [2.953, 3.305, 24.491], [1.346, 2.917, 17.703], [6.336, 2.754, 17.361], [9.954, 3.303, 24.496], [4.704, 0.534, 22.732], [9.884, 6.16, 15.743], [7.764, 0.184, 16.093], [6.826, 7.117, 20.343], [9.946, 9.618, 20.938], [4.67, 3.583, 20.337], [1.269, 3.681, 13.036], [4.707, 5.787, 22.728], [0.944, 9.692, 18.452], [6.453, 3.304, 24.487], [5.811, 0.923, 17.955], [2.953, 9.921, 23.025], [6.62, 9.56, 17.3], [2.96, 6.11, 24.544], [9.457, 4.496, 20.795], [8.207, 0.531, 22.736], [10.439, 8.634, 15.864], [9.179, 7.193, 19.41], [5.61, 7.655, 16.698], [2.955, 0.864, 24.547], [9.988, 4.92, 18.304], [1.203, 0.532, 22.738], [4.702, 3.26, 22.532], [6.454, 9.922, 23.024], [4.082, 5.313, 15.841], [6.457, 6.11, 24.543], [7.102, 5.669, 17.689], [8.211, 3.255, 22.534], [8.208, 5.784, 22.732], [1.332, 9.145, 20.314], [8.042, 5.489, 19.488], [4.703, 2.01, 24.117], [4.708, 7.257, 24.122], [9.956, 6.108, 24.548], [9.956, 4.67, 23.02], [2.983, 1.325, 16.483], [1.207, 7.255, 24.127], [7.907, 9.587, 18.665], [6.458, 8.552, 24.496], [6.231, 1.882, 20.512], [4.706, 8.509, 22.54], [6.452, 0.864, 24.545], [4.997, 7.928, 20.422], [7.68, 6.176, 12.157], [7.718, 3.418, 18.789], [2.53, 7.42, 11.073], [0.944, 3.58, 19.826], [10.195, 3.786, 16.164], [6.805, 5.721, 15.082], [4.301, 6.512, 19.3], [5.194, 4.583, 14.09], [3.586, 1.9, 20.022], [2.211, 5.335, 17.623], [6.234, 8.204, 13.213], [2.549, 8.459, 13.828], [4.293, 8.863, 12.392], [8.65, 1.222, 16.108], [0.504, 7.013, 17.834], [5.172, 2.994, 15.725], [8.102, 2.527, 16.23], [1.498, 10.304, 16.405], [1.369, 8.622, 13.194], [0.944, 9.959, 13.092], [3.412, 3.192, 12.743], [10.021, 1.186, 16.069], [4.705, 3.649, 18.259]]}, "structure_after_r2SCAN": {"cell_angstrom": [10.5, 10.5, 30.0], "elements": "O O O Si O O Si O O Si Si Si O O Si Si O Si O Si O Si Si Si O O Si O Si O O O Si Si O O Si O O Si O O Si O O O O O O O O O O Si O Si Si O O Si O O O O O O O O Si O O O O O O O Hf Hf Hf Hf Hf Hf O Hf O Hf O O O O Hf O Hf O O O Hf O O Hf O O O O O O Hf Hf O O O O Hf Hf O O O O O O O O O O Hf O O O O O Hf Hf Hf Hf O Hf O Hf O O O O O Hf O O O Th Th O O Th O O O O Th B Th O O Th B O O O O", "tags": "10010000100000111011110111110010001010000100001011110011000110000111010121122221211111121222112222112211111121212121211121222121221122221212122111111111111111111111111", "positions_angstrom": [[1.757, 3.714, 14.787], [1.394, 6.51, 7.707], [8.62, 4.161, 5.449], [0.839, 6.593, 11.296], [8.257, 10.079, 8.989], [5.277, 7.773, 5.921], [3.845, 8.242, 6.489], [9.301, 0.424, 6.888], [6.197, 9.614, 20.608], [4.896, 7.31, 9.2], [1.675, 0.043, 9.075], [8.517, 4.153, 8.577], [9.757, 8.275, 7.621], [2.667, 0.768, 8.038], [8.382, 10.086, 10.617], [7.074, 2.371, 11.264], [5.768, 2.564, 12.246], [6.628, 7.547, 6.775], [4.266, 5.893, 9.783], [0.751, 0.339, 11.76], [4.109, 2.101, 10.251], [7.555, 7.74, 12.524], [4.367, 3.67, 6.492], [6.752, 6.569, 16.142], [8.729, 7.906, 13.613], [10.154, 5.344, 11.779], [8.578, 5.033, 11.458], [0.6, 7.554, 12.605], [2.022, 5.938, 6.324], [6.277, 7.185, 8.342], [9.902, -0.178, 11.066], [3.202, 4.806, 6.358], [3.911, 0.792, 7.027], [8.727, 9.536, 7.538], [6.548, 2.679, 9.758], [3.847, 7.892, 8.093], [9.222, 7.55, 15.084], [3.892, 2.138, 6.069], [4.679, 3.568, 8.081], [0.535, 7.675, 8.427], [0.061, 2.708, 6.618], [8.087, 3.505, 11.824], [7.195, 4.681, 6.12], [7.486, 8.92, 6.707], [1.434, 8.998, 8.671], [0.747, 5.16, 5.607], [7.896, 8.679, 11.238], [3.81, 9.864, 6.246], [0.14, 7.058, 9.893], [7.551, 0.834, 11.277], [4.9, 9.074, 18.477], [0.821, 1.889, 12.13], [7.202, 4.192, 7.658], [10.064, 4.243, 6.269], [9.919, 3.64, 13.789], [3.343, 6.044, 11.111], [5.148, 2.332, 9.01], [7.341, 6.294, 6.058], [0.371, 0.977, 8.874], [4.204, 2.028, 11.885], [1.967, 0.024, 10.68], [2.702, 7.331, 5.735], [9.688, 4.899, 7.72], [8.979, 2.593, 8.694], [5.714, 4.137, 5.642], [1.935, 5.178, 11.362], [4.256, 6.098, 12.425], [8.338, 5.047, 9.871], [9.943, 1.676, 7.742], [4.1, 0.543, 12.444], [5.21, 1.019, 8.023], [5.047, 8.336, 10.411], [9.8, 0.784, 24.211], [9.79, 1.905, 19.81], [2.813, 4.372, 20.535], [1.051, 3.177, 22.195], [2.804, 4.595, 22.676], [1.051, 1.932, 23.783], [8.057, 7.177, 23.786], [8.079, 8.625, 20.032], [6.303, 4.596, 22.675], [8.013, 2.579, 20.23], [1.35, 7.308, 19.542], [2.974, 3.323, 16.386], [7.9, 7.763, 16.088], [3.669, 6.578, 17.083], [6.437, 4.415, 20.505], [8.062, 8.426, 22.203], [3.136, 9.619, 20.47], [1.053, 5.705, 22.396], [9.804, 9.841, 22.689], [1.054, 8.426, 22.202], [4.784, 0.397, 19.549], [2.401, 7.997, 16.74], [9.807, 8.473, 24.165], [2.802, 8.475, 24.159], [8.052, 1.93, 23.781], [2.8, 3.227, 24.151], [1.201, 2.831, 17.407], [6.186, 2.652, 17.061], [9.801, 3.226, 24.156], [4.552, 0.456, 22.392], [9.774, 6.073, 15.474], [7.574, 0.085, 15.713], [6.692, 7.057, 20.038], [9.786, 9.563, 20.607], [4.528, 3.515, 20.001], [1.118, 3.676, 12.879], [4.554, 5.709, 22.388], [0.836, 9.679, 18.158], [6.3, 3.226, 24.147], [5.635, 0.831, 17.61], [2.8, 9.843, 22.685], [6.46, 9.487, 16.968], [2.807, 6.032, 24.204], [9.328, 4.41, 20.478], [8.054, 0.453, 22.396], [10.36, 8.536, 15.643], [9.052, 7.134, 19.109], [5.481, 7.592, 16.342], [2.802, 0.786, 24.207], [9.875, 4.849, 18.004], [1.05, 0.454, 22.398], [4.55, 3.183, 22.192], [6.302, 9.844, 22.684], [3.975, 5.246, 15.56], [6.304, 6.033, 24.203], [6.94, 5.659, 17.444], [8.058, 3.177, 22.194], [8.055, 5.706, 22.392], [1.188, 9.128, 20.008], [7.907, 5.44, 19.198], [4.551, 1.932, 23.777], [4.555, 7.179, 23.782], [9.803, 6.031, 24.208], [9.804, 4.592, 22.68], [2.85, 1.307, 16.085], [1.054, 7.178, 23.787], [7.748, 9.543, 18.332], [6.305, 8.475, 24.156], [6.076, 1.818, 20.136], [4.553, 8.431, 22.2], [6.3, 0.786, 24.205], [4.856, 7.853, 20.095], [7.571, 6.147, 12.075], [7.597, 3.356, 18.43], [2.463, 7.424, 11.019], [0.82, 3.498, 19.526], [9.993, 3.68, 15.935], [6.786, 5.648, 14.839], [4.21, 6.403, 18.999], [5.15, 4.518, 13.857], [3.433, 1.839, 19.662], [2.096, 5.294, 17.373], [6.156, 8.179, 13.17], [2.496, 8.385, 13.842], [4.208, 8.826, 12.377], [8.456, 1.125, 15.747], [0.414, 6.935, 17.578], [5.037, 2.916, 15.434], [7.909, 2.428, 15.869], [1.342, 10.272, 16.098], [1.326, 8.557, 13.198], [0.944, 9.916, 13.097], [3.343, 3.183, 12.618], [9.83, 1.09, 15.744], [4.568, 3.581, 17.937]]}, "run_times": ["melt and quench of 2 cells with the learned potential PET-MAD, 64 runs (167 atoms): 2,367 to 5,486 s each on 4 vCPUs (AMD EPYC, Intel Xeon).", "r²SCAN relaxation, 128 runs (167 atoms): 151 to 1,305 s each on 16 vCPUs (AMD EPYC, Intel Xeon).", "HSE06 single point, 4 runs (167 atoms): 779 to 1,494 s each on 16 vCPUs (AMD EPYC, Intel Xeon)."]}